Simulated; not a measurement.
{"material": "amorphous Si₇₇Zr₂₃ oxide", "nominal_atomic_percent": {"O": 66.67, "Si": 25.67, "Zr": 7.67}, "how_its_cells_were_made": "The learned potential PET-MAD-S 1.6 cooled 6 melts of about 102 atoms (starting temperature 4000 to 4400 K) at 88 to 98 K/ps, with its pressure corrected to DFT's, to 45% of their starting temperature, and then to 300 K in a few ps. VASP, in r²SCAN+rVV10 without spin, then relaxed each glass's atoms and volume at 0 K. Springs kept the hot anions from pairing. So fast a quench leaves more disorder than a real glass has, and the composition may really crystallise or unmix.", "cell": "Number 5 of 6. One cell's values scatter about the glass's.", "atoms_in_the_cell": {"O": 68, "Si": 26, "Zr": 8}, "structure": {"method": "A learned potential's quench, last relaxed in r²SCAN+rVV10 by our DFT code.", "cubic_cell_side_angstrom": 11.349, "positions_angstrom": {"O": [[6.52, 11.25, 9.0], [1.66, 9.19, 11.0], [4.43, 2.86, 4.7], [10.17, 4.86, 10.61], [6.14, 4.73, 9.31], [5.89, 9.1, 7.13], [2.27, 5.33, 7.62], [5.06, 4.13, 6.96], [10.67, 2.5, 9.27], [3.43, 10.25, 1.51], [6.74, 6.62, 6.76], [8.11, 10.25, 6.18], [6.09, 0.42, 6.53], [10.56, 1.08, 2.18], [7.84, 1.59, 10.51], [5.81, 2.27, 8.51], [10.33, 10.47, 4.54], [10.92, 0.3, 11.05], [9.87, 7.88, 10.17], [4.07, 8.37, 11.04], [6.07, 4.96, 4.75], [4.01, 0.44, 8.03], [10.61, 9.81, 1.77], [8.71, 1.18, 7.9], [3.69, 3.74, 9.18], [5.99, 9.37, 1.94], [10.37, 5.71, 4.72], [2.79, 6.68, 1.27], [8.44, 8.53, 0.81], [1.22, 4.21, 9.81], [10.61, 8.71, 6.65], [0.11, 6.94, 0.98], [7.98, 6.76, 4.51], [10.92, 3.63, 5.91], [7.9, 10.92, 0.75], [1.86, 2.54, 4.07], [8.09, 2.03, 1.77], [3.48, 5.26, 5.29], [10.11, 8.07, 3.72], [8.36, 4.63, 6.04], [1.15, 5.29, 2.83], [9.06, 10.77, 9.59], [5.73, 1.1, 0.81], [9.16, 6.0, 2.29], [5.97, 10.08, 4.64], [1.56, 0.77, 8.96], [3.51, 11.05, 10.52], [8.3, 9.87, 3.08], [4.18, 7.1, 7.14], [0.02, 2.83, 0.4], [5.18, 6.08, 0.04], [5.96, 7.32, 9.13], [10.1, 3.41, 3.06], [1.9, 7.19, 5.75], [7.72, 6.15, 10.82], [1.05, 7.51, 8.83], [3.64, 2.79, 2.11], [1.4, 7.87, 3.16], [10.23, 5.82, 7.43], [1.33, 9.64, 5.21], [10.96, 11.31, 6.75], [2.99, 6.15, 10.02], [8.83, 1.48, 4.25], [3.82, 0.66, 3.32], [2.53, 9.69, 8.56], [3.57, 8.69, 4.26], [1.71, 0.99, 1.07], [11.29, 9.77, 9.23]], "Si": [[7.54, 9.58, 1.67], [11.23, 9.94, 5.83], [7.98, 0.57, 9.26], [1.31, 6.69, 2.01], [1.34, 8.98, 9.41], [2.51, 4.87, 9.17], [5.17, 3.75, 8.51], [3.38, 2.26, 3.62], [7.26, 5.73, 5.52], [2.04, 8.3, 4.56], [7.33, 1.14, 0.65], [9.36, 2.01, 2.8], [3.18, 9.65, 0.05], [3.73, 6.78, 11.31], [9.97, 4.9, 6.14], [6.29, 6.09, 10.19], [5.68, 7.54, 7.56], [11.16, 3.63, 10.34], [0.16, 1.29, 0.87], [5.57, 0.77, 8.01], [9.89, 9.57, 3.19], [2.87, 11.22, 8.98], [9.39, 6.63, 3.73], [2.97, 6.24, 6.49], [4.76, 4.27, 5.39], [6.5, 10.21, 6.13]], "Zr": [[3.7, 1.06, 1.16], [0.38, 3.92, 4.0], [9.09, 0.55, 5.95], [10.91, 0.59, 8.92], [4.61, 10.0, 3.27], [9.93, 9.71, 11.2], [9.51, 6.39, 0.35], [10.52, 7.56, 8.28]]}}, "density": {"method": "The volume that VASP's r²SCAN+rVV10 gave after the learned potential's quench.", "known_error": "It was 4% from the measured density (root mean square) in 45 oxide glasses and dense films.", "g_per_cm3": 2.89}, "thermal_conductivity": {"method": "Calculated by the harmonic theory of Allen and Feldman, in r²SCAN+rVV10 without spin, by our plane-wave PAW DFT code. That relaxed the cell's atoms again at its volume, to 0.003 eV/Å, and found its force constants by perturbation theory, at 500 eV and Γ. They were interpolated to 4×4×4 wavevectors, with the long-ranged forces of the Born charges. A mode's diffusivity sums its couplings to the others by the heat flux, and we gave that sum's delta function a Gaussian's standard deviation of 1.4 meV, which is four spacings of the lower half of the modes. The modes have Bose–Einstein statistics, and the structure is frozen at every temperature. Anharmonicity, the long free paths of sound waves, any electrons' heat and a film's interfaces are left out.", "known_error": "It usually reads low, and it failed its check on films. For about 55 bulk oxide glasses at room temperature, it gave a median 0.8 of the measured value, and 0.65 to 1.1 for eight in ten. About a quarter of those were measured as diffusivities, which we multiplied by our own heat capacities. For 19 oxide and nitride films the median was 0.8 too, but that range was 0.5 to 1.6, and it predicted the changes between one laboratory's films no better than assuming none. In–Zn and In–Ga–Zn oxides read 0.45 to 0.75, and no oxide of Hf or Zr could be checked. Other temperatures are nearly unchecked, and the cold values can be much lower still, as Si₃N₄'s was at 100 K.", "at_300_k_w_per_m_k": 0.714, "along_x_y_and_z_at_300_k_w_per_m_k": [0.754, 0.659, 0.728], "by_temperature_w_per_m_k": {"100 K": 0.393, "150 K": 0.52, "200 K": 0.605, "250 K": 0.666, "300 K": 0.714, "400 K": 0.782, "500 K": 0.825, "600 K": 0.855}}, "dielectric_response": {"method": "Perturbation theory in r²SCAN+rVV10 by our DFT code, on a shifted 2×2×2 mesh, with the ions' part from the harmonic modes at Γ. One soft mode can dominate that part in a cell.", "known_error": "These weren't themselves checked against measurements. In 356 oxide cells both constants were a median 2% above those of a method in VASP, whose static constant erred by about 25% against measured oxides. That one was 1.6 to 1.8 times too high for five of nine films with much La or Zr, and only 0.4 to 0.6 of the four highest measured constants, those of Nb₂O₅, SrTa₂O₆, LaLuO₃ and a bismuth borate.", "electronic_dielectric_constant": 2.61, "static_dielectric_constant": 5.97, "mean_born_charges_e": {"O": -1.81, "Si": 3.38, "Zr": 4.42}}, "run_times": ["r²SCAN+rVV10 relaxation, perturbation theory with a field and Allen–Feldman sums in our DFT code (102 atoms): 483 s on 16 vCPUs (AMD EPYC)."]}